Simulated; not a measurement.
{"formula": "Zr7Pd3", "space_group": "P6_3mc", "property": "Bader charges", "method": {"name": "r²SCAN, with Bader's analysis of the density", "program": "our DFT code", "known_error": "In our tests on over 100 crystals, our DFT code's and VASP's mean charges of an element differed by 0.01 e in the median, and by about 0.3 e at most, in perchlorates, where our DFT code's match a calculation with all the electrons."}, "notes": ["Sites are numbered by element in the order of the structure's list, and are given only where an element's atoms differ by 0.05 e or more.", "A Bader charge is not an oxidation state: in a salt it's usually smaller, and in an alloy it also counts how the atoms share the space.", "Our own script averages the atoms' charges, and gives any maximum of the density on a bond between two like atoms of a non-metal or metalloid to those atoms.", "Electrons between the atoms, as in an electride, count as an atom's unless the density has a maximum there."], "values": {"mean_charges_e": {"Zr": 0.93, "Pd": -2.17}, "charges_of_unlike_sites_e": {"Zr1": 0.66, "Zr2": 1.05, "Zr3": 0.9}, "mean_basin_volumes_Å3": {"Zr": 18.8, "Pd": 27.2}}, "structure": {"cell": {"a": 9.122, "c": 5.919}, "sites": [["Zr", "2b", "1/3", "2/3", 0], ["Zr", "6c", 0.1332, 0.8668, 0.1246], ["Zr", "6c", 0.4585, 0.5415, 0.4085], ["Pd", "6c", 0.1911, 0.8089, 0.689]], "relaxed_in": "r²SCAN", "starting_structure": "a calculated one from the Alexandria database"}, "ground_state": {"method": "r²SCAN", "program": "our DFT code", "energy_above_hull_meV_per_atom": 55, "magnetic_order": "none"}, "run_times": {"this_property": ["Our DFT code, r²SCAN single point with Bader charges (20 atoms, 324 k-points): 53 s on 16 vCPUs (Intel Xeon)."]}}